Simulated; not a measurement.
{"formula": "RbBaUS4", "space_group": "I4mm", "property": "refractive index and optical absorption", "method": {"name": "r²SCAN+rVV10 by independent particles, moved to HSE06's gap, without excitons, local fields, phonons or spin–orbit coupling", "program": "dft", "known_error": "We have no test on magnets, and in our tests on 54 other crystals with direct gaps over 1.2 eV, it missed the refractive index measured below the gap by 3% on average."}, "notes": ["In a magnet one shift for all transitions is crude, and those within an ion's own shell, which colour many such crystals, are missing. With uranium, spin–orbit coupling could lower the edge by anything from almost nothing to about 1.2 eV, and no value from this spectrum is corrected for that. If p, d or f levels of uranium form a band edge, spin–orbit coupling mixes them, which can brighten a weak or forbidden transition, though not one that parity forbids, and can shrink the spread between polarisations. r²SCAN+rVV10 misplaces the f levels of uranium, so the transitions from or to them are unreliable.", "Spin–orbit coupling, which is left out, splits a partly filled f shell, and may change the gap and this spectrum markedly.", "The onsets share the error of HSE06's gap. We have no test on such magnets, and in our tests on four magnetic dioxides of actinides HSE06 missed the measured gap by 0.3 eV on average.", "The remaining notes are on the crystal's structure and ground state.", "A partly filled 5f shell has several states in r²SCAN, and a calculation can end in one that is up to 0.1 eV per atom above the lowest, with another gap and another ranking of the magnetic orders.", "The ground state's moments on uranium are the spins alone, without the orbital moments that spin–orbit coupling brings. The real moments on uranium, and their order, may be quite different, or they may vanish.", "r²SCAN puts the filled 5f levels of uranium too high and the empty ones too low, so the real gap may be much wider than r²SCAN's.", "With spin–orbit coupling a gap in r²SCAN+rVV10 is usually too narrow, so it needn't be nearer the real one than the gap without.", "r²SCAN+rVV10 can choose the wrong magnetic order, or give one to a crystal that really has none."], "caution": "The crystal's structure or ground state is in some doubt; see the notes after the results.", "structure": {"cell": {"a": 5.184, "c": 15.912}, "sites": [["Rb", "2a", 0, 0, 0], ["Ba", "2a", 0, 0, 0.284], ["U", "2a", 0, 0, 0.6396], ["S", "2a", 0, 0, 0.4807], ["S", "2a", 0, 0, 0.8008], ["S", "4b", 0, 0.5, 0.1491]], "relaxed_in": "r²SCAN+rVV10", "starting_structure": "a calculated one from the Alexandria database"}, "values": {"refractive_index_at_long_wavelengths": 2.31, "electronic_permittivity": 5.33, "refractive_index_at_589_nm": 2.54, "refractive_index_at_589_nm_by_polarisation": {"across c": 2.53, "along c": 2.55}, "birefringence_at_long_wavelengths": 0.042, "birefringence_at_589_nm": 0.016, "abbe_number": null, "onset_of_direct_absorption_at_1_per_μm_eV": 2.43, "onset_above_band_gap_eV": 0.29, "onset_of_direct_absorption_at_10_per_μm_eV": 2.85, "direct_absorption_at_589_nm_per_μm": 0, "efficiency_of_an_ideal_solar_cell_0.5_μm_thick_by_direct_absorption_percent": 12.1}, "ground_state": {"method": "r²SCAN+rVV10", "program": "dft", "energy_above_hull_meV_per_atom": 5, "magnetic_order": "antiferromagnetic", "kind_of_order_is_decided_in_this_method": false}, "notes_on_the_results": {"notes": ["Every transition is moved up by 0.99 eV, which makes the least direct gap 2.14 eV, as in HSE06. That is also its band gap.", "The transition across r²SCAN+rVV10's least direct gap is forbidden or nearly so: its Kane energy 2|p|²/m is under 0.01 eV. The first transition at that point whose mean Kane energy is 1 eV or more lies 0.70 eV higher.", "Some polarisation reaches 1 per μm at 2.37 eV, and at 2.69 eV all of them do, a spread of 0.33 eV. By axis, it is first reached at 2.69 eV across c and 2.37 eV along c.", "Up to 9 eV, the mean ε₂, smoothed by 0.1 eV, has peaks of 5.5 at 3.1 eV and 6.7 at 5.9 eV.", "The mean index rises by 0.2876 from 656 to 486 nm, for an Abbe number of 5.4, which doesn't count, since the crystal absorbs at or near those wavelengths.", "Sunlight (AM1.5G) offers 11.6 mA/cm² above the band gap of 2.14 eV, of which a film 500 nm thick on a mirror, with no reflection at its front, absorbs 7.2. With only the radiative loss of a perfect absorber with that gap, a film's efficiency would be 12.1%.", "The remaining notes are on the crystal's structure and ground state.", "Its orders lie further apart than couplings of spins could put them, mostly by their fillings of the 5f orbitals, so the order is in doubt."]}, "run_times": {"this_property": ["HSE06 single point with band energies (14 atoms, 3×3×3 k-mesh, bands at 5 k-points, spin-polarised): 4.5 min on 16 vCPUs (AMD EPYC).", "HSE06 single point with band energies (14 atoms, 3×3×3 k-mesh, bands at 5 k-points, spin-polarised): 6.0 min on 32 vCPUs (Intel Xeon).", "PBEsol+U single point, 2 runs (14 atoms, 6 k-points, spin-polarised): 18 to 24 s each on 4 vCPUs (Intel Xeon).", "PBEsol+U search for the lowest filling of the orbitals (14 atoms, 6 k-points, spin-polarised, light settings): 17 s on 4 vCPUs (Intel Xeon).", "r²SCAN+rVV10 single point with independent-particle optics, 2 runs (14 atoms, 200 k-points, spin-polarised): 71 s (1 k-point for the optics, 57 empty bands) and 24 min (109 empty bands, k·p interpolation between the k-points) on 16 vCPUs (Intel Xeon).", "Together these used 11 vCPU-hours."]}}